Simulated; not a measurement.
{"formula": "Mn2HfTe4", "space_group": "C2/m", "property": "magnetic ground state among collinear orders", "method": {"name": "r²SCAN+rVV10", "program": "dft", "known_error": "On insulators without a U in our tests, it told rightly whether a magnet has a net moment or is an antiferromagnet in 124 of 135, missed measured ordered moments by 0.4 μB on average, and gave an order to 9 of 22 that really have none. Its competing phases and elements may have used any of our builds. Put on one zero, their energies agreed within 0.13 meV per atom in nine of ten, but about one magnetic run in fifty ended in another state."}, "notes": ["The moments are spins alone, and a site's is that within a sphere whose radius is about 0.4 of its atom's shortest bond.", "The values with spin–orbit coupling rest on a further run, with no atom moved and the spins started along c. All the others leave it out."], "caution": "Some of these results are doubtful; see the notes after them.", "values": {"magnetic_order": "antiferromagnetic", "kind_of_order_is_decided_in_this_method": true, "net_moment_μB_per_formula_unit": 0.0, "site_moments_μB": {"Mn": [4.29, -4.29]}, "with_spin_orbit": {"sizes_of_spin_moments_μB": {"Mn": 4.29}}, "without_it_on_the_same_k_points": {"sizes_of_spin_moments_μB": {"Mn": 4.29}}, "list_of_orders": [{"order": "the ground state's order (spins opposed in all of the Mn–Mn pairs at 3.74 Å, all at 4.57 Å and all at 6.18 Å)", "energy_meV_per_magnetic_atom": -53}, {"order": "spins opposed in all of the Mn–Mn pairs at 3.74 Å, all at 4.57 Å and none at 6.18 Å", "energy_meV_per_magnetic_atom": -50}, {"order": "spins opposed in all of the Mn–Mn pairs at 3.74 Å, none at 4.57 Å and all at 6.18 Å", "energy_meV_per_magnetic_atom": -44}, {"order": "spins opposed in all of the Mn–Mn pairs at 3.74 Å, none at 4.57 Å and none at 6.18 Å", "energy_meV_per_magnetic_atom": -43}, {"order": "parallel spins", "energy_meV_per_magnetic_atom": 0}]}, "structure": {"cell": {"a": 14.622, "b": 4.045, "c": 7.173, "beta": 117.59}, "sites": [["Mn", "4i", 0.2598, 0, 0.3059], ["Hf", "2a", 0, 0, 0], ["Te", "4i", 0.1124, 0, 0.4475], ["Te", "4i", 0.3654, 0, 0.0301]], "relaxed_in": "r²SCAN+rVV10", "starting_structure": "a calculated one from the Alexandria database"}, "ground_state": {"method": "r²SCAN+rVV10", "program": "dft", "energy_above_hull_meV_per_atom": 57}, "notes_on_the_results": {"notes": ["By their coarse meshes of k-points, the list's energies can be several meV off.", "Spins are opposed in all of the Mn–Mn pairs at 3.56 Å and in none at 4.04 Å. The spins form alternating (001) layers, 2.5 to 3.9 Å apart.", "This is the lowest state found from 12 collinear starts. The list's distances and energies, per Mn, are from rougher runs with fewer k-points, on the structure relaxed from parallel spins. With the two compared states relaxed and with the full k-points, this state lies 66 meV per Mn below parallel spins. The list leaves out further states, from −34 up.", "Calculated moments can open a gap as narrow as this crystal's in one that is really a metal, as r²SCAN's do in TaSe₂, though a real gap may also be wider."]}}